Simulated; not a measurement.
{"formula": "CuFeBr2Cl2", "space_group": "C2", "property": "refractive index and optical absorption", "method": {"name": "r²SCAN+U+rVV10 by independent particles, moved to HSE06's gap, without excitons, local fields, phonons or spin–orbit coupling", "program": "dft", "known_error": "We have no test on magnets, and in our tests on 54 other crystals with direct gaps over 1.2 eV, it missed the refractive index measured below the gap by 3% on average."}, "notes": ["In a magnet one shift for all transitions is crude, and those within an ion's own shell, which colour many such crystals, are missing.", "The onsets share the error of HSE06's gap. In our tests on 44 magnetic insulators of 3d metals, HSE06 missed the measured gap, mostly an edge of absorption, by 0.7 eV on average, and was usually too wide.", "The remaining notes are on the crystal's structure and ground state.", "r²SCAN binds monovalent Cu in halides too weakly against divalent Cu and the metal, by 0.3 to 0.5 eV for each Cu atom in our tests against measurement. So it makes the real CuCl, CuBr and CuI unstable, and halides with less Cu too stable.", "In our tests on five chlorides and bromides, the gap in r²SCAN with a U was up to 1.5 eV too narrow.", "r²SCAN+U+rVV10 can choose the wrong magnetic order, or give one to a crystal that really has none."], "structure": {"cell": {"a": 7.692, "b": 10.392, "c": 5.445, "beta": 134.68}, "sites": [["Cu", "2a", 0, 0, 0], ["Fe", "2b", 0, 0.2371, 0.5], ["Br", "4c", 0.246, 0.3673, 0.4875], ["Cl", "4c", 0.2398, 0.1177, 0.9798]], "relaxed_in": "r²SCAN+U+rVV10 (U = 2.5 eV on Fe)", "starting_structure": "a calculated one from the Open Quantum Materials Database"}, "values": {"refractive_index_at_long_wavelengths": 2.2, "electronic_permittivity": 4.85, "refractive_index_at_589_nm": 3.5, "refractive_index_at_589_nm_by_polarisation": {"at 18° from c": 2.86, "nearly perpendicular to the bc plane": 3.22, "at 16° from b": 4.27}, "birefringence_at_long_wavelengths": 0.182, "birefringence_at_589_nm": 1.414, "abbe_number": null, "onset_of_direct_absorption_at_1_per_μm_eV": 2.11, "onset_above_band_gap_eV": 0.1, "onset_of_direct_absorption_at_10_per_μm_eV": 2.14, "direct_absorption_at_589_nm_per_μm": 0, "efficiency_of_an_ideal_solar_cell_0.5_μm_thick_by_direct_absorption_percent": 18.4}, "ground_state": {"method": "r²SCAN+U+rVV10", "program": "dft", "energy_above_hull_meV_per_atom": 92, "magnetic_order": "antiferromagnetic"}, "notes_on_the_results": {"notes": ["Every transition is moved up by 1.01 eV, which makes the least direct gap 2.11 eV, as in HSE06. The band gap in HSE06 is 2.01 eV, and without phonons nothing is absorbed between the two.", "The transition across r²SCAN+U+rVV10's least direct gap is weak: its Kane energy 2|p|²/m is 0.11 eV, as a mean over polarisations. No transition at that point up to 3.0 eV higher has a mean Kane energy of 1 eV. But absorption is strong just above that gap, so the transition across the least direct gap doesn't describe the edge.", "The polarisations' onsets lie close together: their spread, from where one reaches 1 per μm to where all do, is 0.04 eV.", "Up to 9 eV, the mean ε₂, smoothed by 0.1 eV, has 5 peaks, of which the lowest in energy and the most prominent are 8.5 at 2.5 eV, 1.6 at 5.2 eV, 1.8 at 6.7 eV and 2.2 at 7.6 eV.", "The mean index doesn't rise from 656 nm to 486, where it is 2.71 and 2.35, so it has no Abbe number.", "Sunlight (AM1.5G) offers 14.4 mA/cm² above the band gap of 2.01 eV, of which a film 500 nm thick on a mirror, with no reflection at its front, absorbs 11.7 by direct transitions. With only the radiative loss of a perfect absorber with that gap, a film's efficiency would be 18.4%."]}, "run_times": {"this_property": ["HSE06 single point with band energies (12 atoms, 24 k-points, bands at 6 k-points, spin-polarised): 65 s on 16 vCPUs (Intel Xeon).", "r²SCAN+U+rVV10 single point with independent-particle optics (12 atoms, 128 k-points, 64-point k-mesh for the optics, 130 bands, k·p interpolation between the k-points, spin-polarised): 4.6 min on 16 vCPUs (Intel Xeon).", "r²SCAN+U+rVV10 single point with independent-particle optics (12 atoms, 128 k-points, 1 k-point for the optics, 29 empty bands, spin-polarised): 2.1 min on 16 vCPUs (Intel Xeon).", "Together these used 2.1 vCPU-hours."]}}